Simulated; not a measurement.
{"formula": "Sr6Pt(CN2)2N3", "space_group": "P2_12_12", "property": "surface energy and band edges", "of": {"face": "(1 1 0)", "terminations": ["2 Sr, with N at 0.48 Å, C at 1.05 Å, Sr at 1.16 Å, N at 1.34 Å, 2 N at 1.52 Å, N at 1.69 Å, Sr at 1.86 Å, C at 1.98 Å, N at 2.54 Å, 2 Sr at 3.03 Å, Sr at 3.44 Å, N at 3.64 Å, Sr at 3.99 Å, N at 4.52 Å and 2 N at 4.67 Å beneath it as cut", "Sr, with N at 0.22 Å, Sr at 0.54 Å, N at 1.08 Å and N at 1.16 Å beneath it as cut"]}, "method": {"name": "r²SCAN on a slab, with HSE06 for the band edges that are marked so", "program": "dft", "known_error": "Magnets with a gap are untested, and on ten faces of other crystals ionisation energies were on average 0.8 eV too low in r²SCAN and 0.4 eV off in HSE06, and up to 1.7 and 1.1 too low."}, "notes": ["The slab was started in the crystal's magnetic order, and no other was tried at the face.", "The band edges given are the crystal's own.", "The surface stress is rough: in our test on one face of a metal, it went from 0.8 to 1.9 N/m with the mesh and the thickness.", "The cut breaks 17.6 Sr–N (2.56 to 3.19 Å) and 1.5 Sr–C (2.75 Å) bonds per nm², for the two new faces together.", "The slab's two sides differ, so its energy and stress are their means, and any pair of numbers is in the order of the terminations.", "The slab's atoms weren't shaken in DFT, so any distortion that orders the orbitals at the face may have been missed. In our tests with a U on six faces whose ions have a choice of orbitals, shaking lowered two surface energies, by 12 and 23%.", "The slab is bare and stoichiometric. A learned potential (PET-OMat) chose its cut and starting positions, from which r²SCAN relaxed it, with its middle held. A reconstruction may have been missed.", "The values leave out spin–orbit coupling.", "The remaining notes are on the crystal's structure and ground state.", "r²SCAN can choose the wrong magnetic order, or give one to a crystal that really has none."], "caution": "Some of these results are doubtful; see the notes after them.", "values": {"mean_surface_energy_J_per_m2": 0.76, "ionisation_energy_eV": [2.52, 2.12], "electron_affinity_eV": [2.34, 1.94], "ionisation_energy_hse06_eV": [3.15, 2.51], "electron_affinity_hse06_eV": [2.1, 1.45], "work_function_eV": [2.46, 2.06], "mean_tensile_surface_stress_averaged_over_directions_N_per_m": 0.3, "outer_atoms_move_out_from_slab_middle_A": [{"Sr": -0.09}, {"Sr": -0.23}]}, "structure": {"cell": {"a": 9.993, "b": 14.636, "c": 3.845}, "sites": [["Sr", "4c", 0.0684, 0.3893, 0.4468], ["Sr", "4c", 0.1, 0.8344, -0.0082], ["Sr", "4c", 0.2439, 0.556, 0.9468], ["Pt", "2a", 0, 0, 0.5201], ["C", "4c", 0.2254, 0.2183, 0.6763], ["N", "2b", 0, 0.5, 0.9404], ["N", "4c", 0.1304, 0.2442, 0.8541], ["N", "4c", 0.1717, 0.6931, 0.4735], ["N", "4c", 0.1818, 0.9413, 0.5246]], "relaxed_in": "r²SCAN", "starting_structure": "a guess, made by putting other elements into another crystal's structure, and relaxing or resizing it with learned potentials", "slab": {"atoms": 192, "thickness_A": 24.8, "surface_cell": {"a": 3.84, "b": 35.44, "gamma": 90.0}}}, "ground_state": {"method": "r²SCAN", "program": "dft", "energy_above_hull_meV_per_atom": 0, "magnetic_order": "antiferromagnetic", "kind_of_order_is_decided_in_this_method": false}, "notes_on_the_results": {"notes": ["Relaxing moves N atoms by up to 1.5 Å, so the values are of a face that has rearranged, and may no longer end as it was cut.", "The slab has no gap. That may be because its faces have states of their own or charge passes between them, but also because its d or f electrons have filled other orbitals than in the crystal, so all its values are doubtful.", "HSE06 was run on a mesh that is coarse for a slab with no gap, so its band edges are less sure.", "Another cut of this face gives 0.76 J/m², as the mean of its two sides.", "The remaining notes are on the crystal's structure and ground state.", "The magnetic order is undecided, since the lowest states are too close to rank with confidence.", "In its magnetic order, a distortion shifts atoms by up to 0.02 Å, which is averaged out in the structure that is given.", "The ground state's band edges weren't searched for again with spin–orbit coupling, so its gap with that may be too wide.", "In r²SCAN, a gap as narrow as this crystal's is often half the real one, or less."]}, "run_times": {"this_property": ["The learned potential PET-OMat, first guess at the structure, which DFT may not use (64 atoms): 27 s on 4 vCPUs (AMD EPYC).", "The learned potential PET-OMat, screening and relaxations of candidate slabs, 5 runs: from 14 s (at most 96 atoms) to 18 min (at most 200 atoms, 8 faces) on 16 vCPUs (AMD EPYC), summing to 29 min.", "r²SCAN single point, 13 runs (spin-polarised): from 83 s (64 atoms, 5 k-points, cell with vacuum) to 57 min (192 atoms, 8 k-points, cell with vacuum) on 16 vCPUs, summing to 2.9 h.", "r²SCAN single point, 6 runs (30 k-points, spin-polarised, cell with vacuum): from 27 min (128 atoms) to 2.2 h (192 atoms) on 32 vCPUs (Intel Xeon), summing to 7.2 h.", "r²SCAN relaxation in a fixed cell, 5 runs (spin-polarised, cell with vacuum): from 5.0 min (64 atoms, 12 k-points, 8 steps) to 17 min (128 atoms, 6 k-points, 9 steps) on 16 vCPUs (Intel Xeon), summing to 68 min.", "r²SCAN relaxation in a fixed cell, 4 runs (20 k-points, spin-polarised, cell with vacuum): from 28 min (128 atoms, 6 steps) to 86 min (192 atoms, 9 steps) on 32 vCPUs (Intel Xeon), summing to 4.3 h.", "r²SCAN single point with band energies, 3 runs (spin-polarised): from 74 s (64 atoms, 10 k-points, bands at 1 k-point) to 29 min (128 atoms, 16 k-points, bands at 16 k-points, cell with vacuum) on 16 vCPUs, summing to 32 min.", "HSE06 single point with band energies (64 atoms, 6 k-points, bands at 3 k-points, spin-polarised): 6.1 min on 32 vCPUs (AMD EPYC).", "HSE06 single point (64 atoms, 5 k-points, spin-polarised, cell with vacuum): 11 min on 16 vCPUs (Intel Xeon).", "HSE06 single point, 2 runs (128 atoms, 6 k-points, spin-polarised, cell with vacuum): 31 to 48 min each on 32 vCPUs (Intel Xeon).", "Together these used 497 vCPU-hours.", "These runs were for 4 cuts of its faces together."]}}